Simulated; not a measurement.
{"formula": "Ca3MgO4", "space_group": "Pmmm", "property": "electronic permittivity and Born charges", "method": {"name": "HSE06 perturbation theory, with the ions held, on the structure from r²SCAN", "program": "dft", "known_error": "In our tests of HSE06 on 19 crystals without moments, the electronic permittivity was typically 2% from the measured one, and at worst 35% too low."}, "notes": ["The indices and the reflectance, at normal incidence, hold well below the gap and above the vibrations, and the polarisability is by Clausius and Mossotti's relation. A single permittivity is a mean over directions, and the single index and the reflectance follow from the mean electronic permittivity. The principal indices are listed lowest first, and the birefringence is their spread.", "Tensors have x along a and y in the plane of a and b, and a Born tensor is that of the atom at its site's listed position, with a row for each direction of the field. An element's sites are numbered in the structure's order.", "The remaining notes are on the crystal's structure and ground state.", "The gap in r²SCAN is typically 20 to 30% too narrow, by our tests."], "caution": "Some of these results are doubtful; see the notes after them.", "structure": {"cell": {"a": 3.284, "b": 4.7, "c": 6.607}, "sites": [["Ca", "1a", 0, 0, 0], ["Ca", "2t", 0.5, 0.5, 0.2577], ["Mg", "1c", 0, 0, 0.5], ["O", "1e", 0, 0.5, 0], ["O", "1g", 0, 0.5, 0.5], ["O", "2s", 0.5, 0, 0.2707]], "relaxed_in": "r²SCAN", "starting_structure": "a calculated one from the Open Quantum Materials Database"}, "values": {"electronic_permittivity": 3.33, "refractive_index": 1.82, "principal_refractive_indices": [1.823, 1.824, 1.827], "birefringence": 0.004, "reflectance_below_the_gap": 0.085, "electronic_polarisability_Å3_per_formula_unit": 10.6, "electronic_permittivity_tensor": [[3.32, 0, 0], [0, 3.34, 0], [0, 0, 3.33]], "born_charges_e": [{"site": "Ca1", "mean": 2.32, "tensor": [[2.25, 0, 0], [0, 2.41, 0], [0, 0, 2.3]]}, {"site": "Ca2", "mean": 2.3, "tensor": [[2.31, 0, 0], [0, 2.25, 0], [0, 0, 2.32]]}, {"site": "Mg", "mean": 2.13, "tensor": [[2.14, 0, 0], [0, 2.15, 0], [0, 0, 2.12]]}, {"site": "O1", "mean": -2.32, "tensor": [[-2.28, 0, 0], [0, -2.37, 0], [0, 0, -2.29]]}, {"site": "O2", "mean": -2.27, "tensor": [[-2.37, 0, 0], [0, -2.07, 0], [0, 0, -2.37]]}, {"site": "O3", "mean": -2.23, "tensor": [[-2.18, 0, 0], [0, -2.31, 0], [0, 0, -2.2]]}]}, "ground_state": {"method": "r²SCAN", "program": "dft", "energy_above_hull_meV_per_atom": 85, "magnetic_order": "none"}, "notes_on_the_results": {"notes": ["The structure's stability wasn't tested in HSE06. In r²SCAN a vibration at Γ is imaginary, at 102i cm⁻¹."]}, "run_times": {"this_property": ["HSE06 single point (8 atoms, 45 k-points): 7 s on 16 vCPUs (AMD EPYC).", "HSE06 DFPT permittivity and Born charges with their ground state (8 atoms, 45 k-points, further k-points of its own for the field's response): 23 s on 16 vCPUs (AMD EPYC).", "Together these used 8.0 vCPU-minutes."]}}